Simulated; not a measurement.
{"formula": "ZnSnSbAs", "space_group": "R3m", "property": "Raman spectrum", "method": {"name": "harmonic modes at Γ, from force constants by displacements in r²SCAN+rVV10, and Born charges and Raman tensors by perturbation theory in r²SCAN, with Placzek's formula for a powder's areas at 532 nm and 300 K, off resonance", "program": "The DFT code, with our own scripts for the modes, their symmetries and their areas", "known_error": "In our tests on 40 insulators, half of 110 measured Raman lines were met within 1.4%, and nine in ten within 7%."}, "notes": ["Strongest means of largest area. Widths aren't calculated, and a narrow line may stand taller.", "Only a few kinds of bond are examined in naming a mode's motion, so it may also stretch others.", "Stability away from Γ wasn't calculated."], "caution": "Some of these results are doubtful; see the notes after them.", "values": {"lines_allowed_by_symmetry": 6, "strongest_line_cm-1": null, "strongest_line_percent_of_area": null, "strongest_line_efficiency_1e-9_per_cm_per_sr": null, "total_efficiency_1e-9_per_cm_per_sr": null, "lines": [{"frequency_cm-1": 41, "symmetry": "E", "area_percent_of_strongest": null, "kinetic_energy_and_motion": "Zn 32%, As 32%, Sb 19%"}, {"frequency_cm-1": 124, "symmetry": "A1", "area_percent_of_strongest": null, "kinetic_energy_and_motion": "Zn 83%"}, {"frequency_cm-1": 168, "symmetry": "A1", "area_percent_of_strongest": null, "kinetic_energy_and_motion": "Sb 56%, As 39%"}, {"frequency_cm-1": 181, "symmetry": "E", "area_percent_of_strongest": null, "kinetic_energy_and_motion": "Sn 51%, Sb 49%"}, {"frequency_cm-1": 219, "symmetry": "E", "area_percent_of_strongest": null, "kinetic_energy_and_motion": "Zn 51%, As 49%; stretches Zn–As"}, {"frequency_cm-1": 235, "symmetry": "A1", "area_percent_of_strongest": null, "kinetic_energy_and_motion": "Sn 55%, As 37%; stretches Sn–As"}], "optical_modes_by_where_symmetry_allows_them": {"Raman and infrared": "3A1 + 3E"}, "mean_electronic_permittivity": null}, "structure": {"cell": {"a": 4.262, "c": 21.247}, "sites": [["Zn", "3a", 0, 0, 0], ["Sn", "3a", 0, 0, 0.4716], ["Sb", "3a", 0, 0, 0.8686], ["As", "3a", 0, 0, 0.3502]], "relaxed_in": "r²SCAN+rVV10", "starting_structure": "a calculated one from the Alexandria database"}, "ground_state": {"method": "r²SCAN+rVV10", "program": "dft", "energy_above_hull_meV_per_atom": 40, "magnetic_order": "none"}, "notes_on_the_results": {"notes": ["Those differ slightly, which adds to the error of any difference between the runs, and can by itself fail a check.", "In r²SCAN+rVV10 the crystal has almost no gap, so any laser would be in resonance.", "In r²SCAN+rVV10 the gap is only 0.10 eV, just under our limit of 0.1 eV, below which the response to a field may not be converged.", "In r²SCAN+rVV10 the least direct gap is only 0.34 eV, under our limit of 0.7 eV, below which a response of third order depends strongly on the gap, and may not be converged. So the lines' areas, the permittivity and any longitudinal frequency are unsettled, and nothing that rests on them counts as a value.", "Its lines under 50 cm⁻¹ aren't counted among the strongest, in the shares or in the efficiencies. They lie close to the laser's own line, and their areas go nearly as the inverse square of an unsure frequency. As calculated, and in percent of the strongest line above 50 cm⁻¹, the area is 33 at 41 cm⁻¹.", "By the unsettled areas, the line of largest area above 50 cm⁻¹, at 168 cm⁻¹ and of symmetry A1, has an efficiency of 71569 × 10⁻⁹ per cm and steradian, and 45% of the area of all the transverse lines above 50 cm⁻¹. Together, they have 160273 × 10⁻⁹ per cm and steradian.", "In the vibration at 168 cm⁻¹, with the largest move of an atom taken as 0.1 Å, the first-order changes of length include +0.07 Å for Sn–As (2.58 Å long), −0.10 Å for Zn–Sb (2.79 Å long) and +0.06 Å for Sn–Sb (2.81 Å long).", "With a least direct gap of only 0.34 eV in r²SCAN+rVV10, the Raman strengths are rough, and in our test a gap of 1.2 eV gave ZnO the wrong strongest line. They grow fast as a gap narrows, so any error in the gap shows in them, and a laser of 2.33 eV that is near the real gap, or above it, gives other strengths, by resonance.", "Polar modes are given at their transverse frequencies, with only the Raman area that is scattered within about 15 cm⁻¹ of those. Their longitudinal and oblique waves scatter at other frequencies, up to 240 cm⁻¹, and are left out of the lines, the total and the shares.", "Spin–orbit coupling, which this spectrum leaves out, closes the crystal's calculated gap, and if it closes the real one these values don't hold.", "The remaining notes are on the crystal's structure and ground state.", "In r²SCAN+rVV10, a gap as narrow as this crystal's is often half the real one, or less."]}, "run_times": {"this_property": ["r²SCAN+rVV10 finite-difference Γ-point phonons with their ground state (4 atoms, 2,048 k-points): 2.5 min on 16 vCPUs (AMD EPYC).", "r²SCAN+rVV10 finite-difference Γ-point phonons with their ground state (4 atoms, 392 k-points): 23 s on 16 vCPUs (AMD EPYC).", "r²SCAN DFPT permittivity and Born charges with their ground state (4 atoms, 392 k-points, 2,646-point k-mesh for the density and further k-points of its own for the field's response): 73 s on 16 vCPUs (AMD EPYC).", "r²SCAN DFPT Raman tensors and χ⁽²⁾ with their ground state (4 atoms, 6×6×6 k-mesh, 10×10×10 k-mesh for the density and further k-points of its own for the field's response): 12 min on 16 vCPUs (AMD EPYC).", "Together these used 4.4 vCPU-hours."]}}